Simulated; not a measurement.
{"formula": "KLiHgBr4", "space_group": "P2_1/m", "property": "relaxed structure and formation energy", "method": {"name": "r²SCAN+rVV10", "program": "dft"}, "notes": ["The values with spin–orbit coupling rest on a further run, with no atom moved. All the others leave it out.", "The hull is built from a list of measured and predicted phases of these elements, in the same method. Most of those were relaxed by a learned potential and then loosely by DFT, which in a few left the potential's cell as it was.", "A label such as Br1 counts that element's sites, in the structure's order.", "The formation energy is relative to bcc K, bcc Li, solid Hg and solid Br₂.", "Our list of phases has no other structure of this formula, so none was compared.", "The gap of a halide in r²SCAN+rVV10 is typically 25 to 35% too narrow, by our tests."], "values": {"formation_energy_eV_per_atom": -1.26, "energy_above_hull_meV_per_atom": 47, "cohesive_energy_eV_per_atom": 2.58, "band_gap_eV": 2.56, "gap_is_direct": true, "least_direct_gap_eV": 2.56, "density_g_per_cm3": 4.58, "volume_Å3_per_atom": 29.35, "magnetic_order": "none", "formation_energy_with_spin_orbit_eV_per_atom": -1.257, "band_gap_with_spin_orbit_eV": 2.51, "least_direct_gap_with_spin_orbit_eV": 2.51, "dimensions_of_bonding": 3, "is_polar": false, "nearest_neighbours_Å": {"Li–Br": 2.47, "Hg–Br": 2.55, "K–Br": 3.31}, "neighbours": {"K": "9 Br at 3.31 to 3.82 Å and 1 Li at 3.54 Å", "Li": "4 Br (1 at 2.47, 1 at 2.50 and 2 at 2.53 Å) [LiBr₄ tetrahedron, angles 96 to 116°]", "Hg": "4 Br (1 at 2.55, 2 at 2.65 and 1 at 2.93 Å) [HgBr₄, with angles of 90, 91, 95 and 135°]", "Br1": "1 Li at 2.50 Å, 1 Hg at 2.55 Å and 1 K at 3.31 Å", "Br2": "1 Li at 2.47 Å, 1 Hg at 2.93 Å and 4 K (1 at 3.40, 1 at 3.67 and 2 at 3.82 Å)", "Br3": "1 Li at 2.53 Å, 1 Hg at 2.65 Å and 2 K at 3.42 and 3.45 Å"}, "shortest_distances_of_other_pairs_Å": {"Li–Hg": 3.29}, "lowest_mixture_of_other_formulas": [{"formula": "KHgBr3", "space_group": "Pnma", "share_of_atoms": 0.714, "formation_energy_eV_per_atom": -1.136, "structure_is_by_analogy": true}, {"formula": "LiBr", "space_group": "Fm-3m", "share_of_atoms": 0.286, "formation_energy_eV_per_atom": -1.736, "structure_is_from": "the Materials Project"}], "energy_above_that_mixture_meV_per_atom": 47}, "structure": {"cell": {"a": 6.51, "b": 7.369, "c": 8.728, "beta": 101.13}, "sites": [["K", "2e", 0.2035, 0.25, 0.0603], ["Li", "2e", 0.3297, 0.25, 0.6841], ["Hg", "2e", 0.8071, 0.25, 0.6109], ["Br", "2e", 0.4508, 0.25, 0.429], ["Br", "2e", 0.6393, 0.25, 0.8988], ["Br", "4f", 0.0837, -0.0046, 0.7232]], "relaxed_in": "r²SCAN+rVV10", "before_relaxation": {"source": "a calculated one from the Alexandria database", "space_group": "P2_1/m", "cell": {"a": 6.79, "b": 7.823, "c": 9.038, "beta": 101.46}, "sites": [["K", "2e", 0.2081, 0.25, 0.0722], ["Li", "2e", 0.3073, 0.25, 0.6849], ["Hg", "2e", 0.7923, 0.25, 0.6482], ["Br", "2e", 0.4611, 0.25, 0.4477], ["Br", "2e", 0.6082, 0.25, 0.9021], ["Br", "4f", 0.0688, 0.0052, 0.7333]]}}, "notes_on_the_results": {"notes": ["DFT reaches this structure both by itself and after a learned potential has taken the relaxation's first steps. No distortion of lower symmetry was looked for, except any that an order of spins or orbitals brings, so the crystal may be unstable against one.", "Through its 4 Br, Li shares edges with 2 Hg. Through its 4 Br, Hg shares edges with 2 Li. That count leaves out K.", "No moments survive from a start with parallel spins.", "The band gap is direct, at Γ."], "on_the_method": {"known_error": "On compounds with a large volume per atom in our tests, it missed measured formation enthalpies by 0.06 eV per atom and volumes by 1.7% on average. Its competing phases and elements may have used any of our builds. Put on one zero, their energies agreed within 0.13 meV per atom in nine of ten, but about one magnetic run in fifty ended in another state."}}, "run_times": {"relaxation_and_ground_state": ["The learned potential PET-MAD, first guess at the structure, which DFT may not use (14 atoms): 14 s on 4 vCPUs (Intel Xeon).", "r²SCAN+rVV10 single point, 3 runs (14 atoms): from 12 s (18 k-points) to 30 s (24 k-points, spin-polarised) on 4 vCPUs (Intel Xeon), summing to 68 s.", "r²SCAN+rVV10 single point (14 atoms, 90 k-points): 12 s on 16 vCPUs (Intel Xeon).", "r²SCAN+rVV10 relaxation, 2 runs (14 atoms): 10 s (18 k-points, 6 steps) and 13 s (24 k-points, 7 steps) on 16 vCPUs (Intel Xeon).", "r²SCAN+rVV10 single point with band energies (14 atoms, 24 k-points, bands at 84 k-points): 14 s on 16 vCPUs (Intel Xeon).", "r²SCAN+rVV10 single point with band energies (14 atoms, 24 k-points, bands at 5 k-points): 12 s on 4 vCPUs (Intel Xeon).", "r²SCAN+rVV10+SOC single point with band energies (14 atoms, 18 k-points, bands at 12 k-points): 15 s on 16 vCPUs (Intel Xeon).", "Together these used 23 vCPU-minutes."]}}